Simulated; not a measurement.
{"title": "Diffusion of Sb through PtAl₂, by Al vacancies", "series": ["Guests in PtAl₂, on the Al site", "Sb in intermetallic compounds, on a host atom's site"], "method": "Plane-wave PAW DFT in our DFT code, in a neutral periodic cell of the ideal crystal, of fixed size, at 0 K, with no zero-point energy or spin–orbit coupling. The learned potential PET-OMat-S 1.0 proposed starting structures, and gives none of the values. r²SCAN relaxed them with quicker settings: a 2×2×2 k-mesh, a smearing of 0.2 eV, coarser grids, larger cores for a host's late metals, and plane waves that fade out around 390 eV. r²SCAN's energies are single points at those structures, on a 6×6×6 mesh (interpolated from a coarser one) with that cutoff at 570 eV and a search for lower electronic and magnetic states, and are extrapolated from a smearing of 0.1 eV to none. PBEsol, RPBE and optB86b-vdW gave single points on the coarse mesh, with spin only where r²SCAN has moments and with those structures stretched to each one's own lattice, and take r²SCAN's correction for the mesh.", "search": "The potential found 9 forms and tried 58 paths between them. r²SCAN then made 10 relaxations, screened the saddles that could matter by single points, and made 2 climbing-image elastic bands, from bent starts. No saddle's vibrations were calculated. The search allows one vacancy, within 5.4 Å of the guest, and at most one host atom on a wrong site, so it leaves out clusters of vacancies. This is diffusion through the perfect lattice, while in a real film grain boundaries are often much faster.", "definitions": "The migration barrier is the highest saddle of the lowest path found on which the guest can travel without end, over the defect's lowest form. The pair has to travel as a whole, so the vacancy must also get round the guest, or leave it and come back. A binding energy is positive where the two attract. The activation energies are the highest saddle over the lone guest on its site, with and without the cost of making the vacancy, and hold at low temperature while few guests are paired. But where a vacancy costs less than the binding energy, most guests on these sites are paired in equilibrium, so the one with equilibrium vacancies counts from the pair, and equals the migration barrier. Clusters aren't allowed for. A guest that prefers another sort of site has to pay that difference too. A removed host atom goes to a reservoir at either of two limits. Each is where the host meets that pure element (face-centred cubic Pt; face-centred cubic Al) or, if that comes first, where the other element's vacancies cost nothing. Each method has its own limits, which are named as in r²SCAN. These are outer bounds, which ignore antisites, the host's other compounds and any that the guest would form. A relaxation volume is by how much the defect would swell a free crystal, and directions are on the conventional cell's three axes.", "known_errors": "Against measurements, the main method's activation energies with equilibrium vacancies, taken at a pure element's chemical potential or midway between the two and not at these records' narrower limits, were 51% off on average (2.25 eV, and at worst 101% too high, for Mo in MoSi₂) for 10 cases in TiC, ZrC, NbC, NiAl, MoSi₂, TiSi₂, CoSi₂ and TiN, and 9 were too high. That misses our mark for the values. The other functionals erred alike. The cell's size and the search's limits explain a part. The rest, which wasn't tested, is probably that real samples are off stoichiometry, and diffuse by clusters of defects or along boundaries. So diffusion in a real film may be many decades faster. The barrier wasn't checked apart from the other terms. In tests, a final mesh 1.6 times as dense moved 9 barriers by 0.01 eV on average (0.4% of their size, and 0.03 eV at most), and 21 vacancies' formation energies by 0.03 eV on average (1.4% of their size, and 0.13 eV at most). Cells of twice the size moved 14 barriers by 0.09 eV on average (3.0% of their size, and 0.39 eV at most), and 12 vacancies' formation energies by 0.07 eV on average (2.3% of their size, and 0.29 eV at most). VASP in our DFT code's place moved 7 barriers by 0.01 eV on average (0.3% of their size, and 0.02 eV at most), and 4 vacancies' formation energies by 0.01 eV on average (0.3% of their size, and 0.02 eV at most). The search can miss a lower path or form. Of 53 routes that a test searched again, twice as hard and with other potentials, 4 ended with a saddle or a resting form over 0.1 eV lower, and 2 with one that much higher, by up to 23% of the barrier. Binding energies are less sure in proportion. The denser mesh moved 7 of them by 0.03 eV on average (9% of their size, and 0.06 eV at most), and the larger cells moved 10 by 0.04 eV (10%, and 0.14 eV at most).", "host": {"name": "PtAl₂", "structure": "fluorite", "space_group": "Fm-3m (225)", "r²SCAN lattice constants, Å": [5.906, 5.906, 5.906], "r²SCAN bulk modulus, GPa": 141, "supercell": "96 sites, at least 11.81 Å from their images", "formation energy, eV per atom": {"r²SCAN": -0.97, "PBEsol": -0.87, "RPBE": -0.88, "optB86b-vdW": -0.88}, "r²SCAN mean Bader charges, e": {"Pt": -4.03, "Al": 2.02}, "r²SCAN chemical potentials, in eV from the pure elements'": {"Pt-rich": {"Pt": 0.0, "Al": -1.45}, "Al-rich": {"Pt": -2.9, "Al": 0.0}}}, "values": {"migration barrier, eV": {"r²SCAN": 1.44, "PBEsol": 1.28, "RPBE": 1.21, "optB86b-vdW": 1.2}, "vacancy's formation energy, eV": {"against pure Al": {"r²SCAN": 2.47, "PBEsol": 2.51, "RPBE": 2.12, "optB86b-vdW": 2.34}, "Pt-rich": {"r²SCAN": 1.02, "PBEsol": 1.21, "RPBE": 0.8, "optB86b-vdW": 1.01}, "Al-rich": {"r²SCAN": 2.47, "PBEsol": 2.51, "RPBE": 2.12, "optB86b-vdW": 2.34}}, "activation energy with equilibrium vacancies, eV": {"Pt-rich": {"r²SCAN": 2.08, "PBEsol": 2.13, "RPBE": 1.68, "optB86b-vdW": 1.86}, "Al-rich": {"r²SCAN": 3.53, "PBEsol": 3.43, "RPBE": 3.0, "optB86b-vdW": 3.18}}, "binding energy of the lowest pair, eV": {"r²SCAN": 0.38, "PBEsol": 0.36, "RPBE": 0.34, "optB86b-vdW": 0.35}, "activation energy at a fixed concentration of vacancies, eV": {"r²SCAN": 1.06, "PBEsol": 0.93, "RPBE": 0.88, "optB86b-vdW": 0.85}, "r²SCAN binding energy of a pair 5.11 Å apart, partly with the quicker settings, eV": 0.07, "the path's highest hop that moves the guest": {"in which": "the guest moves 2.76 Å", "its top over the lowest pair, eV": {"r²SCAN": 1.44, "PBEsol": 1.28, "RPBE": 1.21, "optB86b-vdW": 1.2}}, "directions": "That barrier is for travel in all three dimensions.", "agreement": "r²SCAN, PBEsol, RPBE and optB86b-vdW put the migration barrier from 1.20 to 1.44 eV, a spread of 17% of r²SCAN's value."}, "rates": {"about": "Each is log₁₀ of a rate in s⁻¹, as ν exp(−E/kT) with that functional's energy. ν is 2.7 THz, the frequency in a sine-shaped well of the limiting hop's r²SCAN height, length and mass. That leaves out the entropy and the number of equivalent hops, which can add two or more decades, and an error of 0.1 eV is 0.75 decades at 400 °C.", "one pair's passages over the highest saddle": {"100 °C": {"r²SCAN": -7.0, "PBEsol": -4.9, "RPBE": -4.0, "optB86b-vdW": -3.8}, "400 °C": {"r²SCAN": 1.7, "PBEsol": 2.8, "RPBE": 3.3, "optB86b-vdW": 3.5}, "800 °C": {"r²SCAN": 5.7, "PBEsol": 6.4, "RPBE": 6.7, "optB86b-vdW": 6.8}}}, "the lowest form, in r²SCAN": {"form": "The guest is on a site of Al, 0.1 Å from its centre. Empty site: Al (2.9 Å from the guest).", "guest's nearest atoms' distances, Å": {"Pt": [2.63, 2.63, 2.67, 2.67], "Al": [3.0, 3.0, 3.0, 3.0, 3.07]}, "guest's Bader charge, e": 0.31, "guest's Bader volume, Å³": 22.9, "guest's moment, μB": 0.0, "relaxation volume, Å³": 3.2, "atoms around the guest (x y z from it, Å)": "Pt 1.57 -1.41 -1.57; Pt -1.57 -1.41 1.57; Pt -1.51 1.60 -1.51; Pt 1.51 1.60 1.51; Al -3.00 0.09 -0.01; Al 0.01 0.09 3.00; Al -0.01 0.10 -3.00; Al 3.00 0.10 0.01; Al 0.00 3.07 0.00"}, "the highest saddle, in r²SCAN": {"on a hop in which": "the guest moves 2.76 Å", "guest's nearest atoms' distances, Å": {"Pt": [2.55, 2.56, 3.11, 3.11], "Al": [3.02, 3.02, 3.04, 3.04]}, "guest's Bader charge, e": 0.32, "guest's Bader volume, Å³": 24.4, "guest's moment, μB": 0.0, "relaxation volume, Å³": 3.7, "atoms around the guest (x y z from it, Å)": "Pt -2.23 0.00 1.24; Pt 1.24 0.00 -2.23; Al -0.50 1.47 2.59; Al -0.50 -1.47 2.59; Al 2.60 1.47 -0.52; Al 2.60 -1.47 -0.52; Pt 0.99 2.78 0.98; Pt 0.99 -2.78 0.98"}, "path": {"about": "Energies here are r²SCAN's with the quicker settings, over form A, which is the lowest with the final ones. These hops can be repeated without end, and each round advances the guest by 2.09 Å along [1 1 0] on average.", "forms": {"A": {"energy, eV": 0.0, "form": "The guest is on a site of Al, 0.1 Å from its centre. Empty site: Al (2.9 Å from the guest)."}, "B": {"energy, eV": 0.38, "form": "The guest is on a site of Al, 0.04 Å from its centre. Empty site: Al (4.1 Å from the guest)."}}, "hops": [{"from": "A", "to": "B", "in which": "an atom of Al moves 2.96 Å", "top, eV": 1.05}, {"from": "B", "to": "A", "in which": "an atom of Al moves 2.96 Å", "top, eV": 1.05}, {"from": "A", "to": "A", "in which": "the guest moves 2.76 Å", "top, eV": 1.41}]}, "run_times": ["r²SCAN relaxation of the perfect supercell, in our DFT code (96 atoms): 54 s on 16 vCPUs (Intel Xeon).", "r²SCAN single points at the full cutoff, on the fine mesh with a search for lower electronic states, and on the coarse mesh, in our DFT code, 5 runs (95 to 96 atoms): 27 to 38 s each on one H100.", "single points in PBEsol, RPBE, optB86b-vdW, in our DFT code, 4 runs (95 to 96 atoms): 10 to 19 s each on one H100.", "relaxations of a reference crystal or molecule in each functional, in our DFT code, 8 runs (1 to 6 atoms): 6 to 62 s each on 8 vCPUs (AMD EPYC).", "a search for forms and paths with the learned potential PET-OMat-S 1.0, which only proposes structures (95 atoms): 445 s on 8 vCPUs (Intel Xeon).", "a stretch of the search for the lowest path, which is many r²SCAN relaxations and elastic bands, in our DFT code (95 atoms): 54 s on one H100.", "a search for single sites' forms with the learned potential PET-OMat-S 1.0, which only proposes structures, 2 runs (95 to 96 atoms): 54 to 190 s each on 4 vCPUs (AMD EPYC, Intel Xeon).", "r²SCAN relaxations of one site, in our DFT code, 2 runs (95 to 96 atoms): 23 to 31 s each on 8 vCPUs (AMD EPYC, AMD EPYC 9755)."]}